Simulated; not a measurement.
{"formula": "Nb6IrAu", "space_group": "Pm-3", "property": "Mössbauer parameters", "of": {"nucleus": "193Ir"}, "method": {"name": "r²SCAN", "program": "dft", "known_error": "In our tests its isomer shifts missed 7 measured ones by 0.12 mm/s on average, of a range of 2.5, but none was in an alloy."}, "notes": ["The parameters are for atoms at rest. They are calculated with harder PAW data than usual. Velocities are for the γ ray of 73 keV.", "The isomer shift is against Ir metal, from the density at the nucleus by a straight line that is fitted to the measured shifts of 7 sites. So few sites make the known error itself unsure, and five of them are complex ions, which we calculated in salts of our own choice.", "The values leave out spin–orbit coupling."], "values": {"sites": {"Ir": {"isomer_shift_mm_per_s": 1.67, "quadrupole_splitting_mm_per_s": 0}}}, "structure": {"cell": {"a": 5.18}, "sites": [["Nb", "6f", 0.245, 0, 0.5], ["Ir", "1a", 0, 0, 0], ["Au", "1b", 0.5, 0.5, 0.5]], "relaxed_in": "r²SCAN", "starting_structure": "a calculated one, made by putting other elements into a structure from the Materials Project or the Crystallography Open Database and relaxing it with the learned potential PET-OMat"}, "ground_state": {"method": "r²SCAN", "program": "dft", "energy_above_hull_meV_per_atom": 2, "magnetic_order": "none"}, "notes_on_the_results": {"notes": ["By Löwdin's projections, Ir's d orbitals hold 7.79 electrons. These counts move charge from anions to cations, so they compare only between sites with like neighbours, and to about 0.03 electron."]}, "run_times": {"this_property": ["r²SCAN single point with electric field gradients (8 atoms, 2,662 k-points, 800 eV cutoff): 21 s on 16 vCPUs (AMD EPYC).", "r²SCAN single point with electric field gradients (8 atoms, 1,372 k-points, 800 eV cutoff): 54 s on 4 vCPUs (AMD EPYC).", "r²SCAN single point (8 atoms, 686 k-points): 14 s on 4 vCPUs (AMD EPYC).", "Together these used 10 vCPU-minutes."]}}